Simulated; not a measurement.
{"material": "amorphous Y₀.₇Al₀.₃O₁.₀₉N₀.₂₇ on GaSb", "family": "amorphous insulators on silicon, germanium and other cubic channels", "design": {"channel": "GaSb", "host": "Y", "guest": "Al", "share": 0.3, "nitrogen": 0.2}, "what": "one periodic stack of amorphous Y₀.₇Al₀.₃O₁.₀₉N₀.₂₇ and GaSb(001), with two interfaces", "formula": "Al21Ga48Y48N21O84Sb40", "method": "A stack is periodic, with two abrupt interfaces on GaSb(001), and has no native oxide, interlayer, hydrogen or fixed charge. Both of the channel's faces end in Ga. The insulator has just enough extra anions to take the electrons of the faces' cut bonds. The insulator was melted and quenched between the faces by the learned potential PET-MAD, with every mass set to 25 u, under restraints that keep the channel whole, its back bonds free of anions, the anions apart and the film unpolarised. Then r²SCAN relaxed it for up to about eight steps at one k-point, with the channel's inner planes held, and lined up the two sides by the potentials at their atoms. The insulator's edges are medians over 6 cells of the glass alone, which PET-MAD quenched and r²SCAN relaxed. They are from PBE0 with 1/ε∞ of exact exchange, in one snapshot of PET-MAD's zero-point and 300 K vibrations. The channel's edges are HSE06's at r²SCAN's lattice, with the valence edge raised as spin–orbit coupling raises r²SCAN's. The code is our DFT code, but for the channel's lattice and spin–orbit shift and the glass's ε∞, which are VASP's.", "check_against_measurements": {"summary": "This method failed its check, against internal photoemission from one group on 12 channels and photoemission from seven groups on silicon. Between channels, a change in the insulator's conduction edge over the channel's valence edge was 0.68 eV off (root mean square), where 0.5 was allowed and predicting no change gives 0.70. A change of insulator was 0.69 eV off for electrons, against 0.64, and 0.87 for holes, against 0.92. Without silica, both were about twice as far off as predicting no change. Against internal photoemission, the conduction edges of insulators other than silica lay 0.5 eV too low on silicon, on average, and 0.5 eV too high on germanium. Barriers for holes were 0.7 eV too high on average, and Al₂O₃'s and HfO₂'s on silicon 0.9 to 2.3 eV too high. Nine of the alloy channels weren't compared, SiGe among them. The channel's gap, which the barrier for electrons subtracts, is unchecked, as are the density, the permittivity and the bonds.", "properties": {}}, "caveats": ["The potential feels no long-range field, and it sets where the ions near the interface end up, and so the interface's dipole. Melting eight pairs again in r²SCAN moved their mean barriers by up to 0.7 eV, and the standard errors leave that out.", "A stack has a gap if r²SCAN gives it over 0.3 eV at its one k-point. The others are averaged in, and the mean is unsound if they are the majority.", "By our own rule, a cell is partly crystallised if its cations' strongest Bragg peak is over half a perfect crystal's. Glassy ones have 0.15 to 0.4 of it, and some lie between.", "The hybrid's gaps of these glasses can miss those of real films by about 2 eV either way. Silica's is 9.9 eV against a measured 8.9 (Afanas'ev and Stesmans, 2000)."], "this_stack": {"electron_barrier_ev": 1.58, "hole_barrier_ev": 2.366, "r2scan_gap_at_one_k_point_ev": 1.13}, "mean_of_all_stacks": {"electron_barrier_ev": 1.93, "hole_barrier_ev": 2.015, "percent_with_a_gap": 100.0}, "partly_crystallised": false, "strongest_bragg_peak_of_the_cations": 0.188, "mean_atom_of_the_channel_faces": {"bonds_to_insulator_anions": 2.0, "bonds_to_insulator_cations": 0.0, "bonds_along_the_face": 0.0, "share_with_under_four_bonds": 0.062}, "largest_force_left_ev_angstrom": 0.032, "quench_ps": 13.8, "structure_from_learned_potential": {"lattice_angstrom": [[12.272, 0.0, 0.0], [0.0, 12.272, 0.0], [0.0, 0.0, 34.211]], "sites_fractional": [["Ga", 0.0248, 0.0131, 0.4521], ["Ga", 0.2374, 0.239, 0.4466], ["Ga", 0.0048, 0.5325, 0.4571], ["Ga", 0.2283, 0.7, 0.4496], ["Ga", 0.5774, 0.0013, 0.4675], ["Ga", 0.7635, 0.214, 0.4516], ["Ga", 0.5217, 0.5248, 0.4463], ["Ga", 0.7342, 0.7477, 0.4436], ["Sb", 0.1121, 0.3821, 0.4082], ["Sb", 0.3838, 0.1136, 0.41], ["Sb", 0.1314, 0.865, 0.4086], ["Sb", 0.378, 0.622, 0.4], ["Sb", 0.6366, 0.3684, 0.41], ["Sb", 0.8887, 0.1162, 0.401], ["Sb", 0.6235, 0.8877, 0.4025], ["Sb", 0.8784, 0.6289, 0.4033], ["Ga", 0.0026, 0.2523, 0.3587], ["Ga", 0.2542, 0.9998, 0.3619], ["Ga", 0.0023, 0.7543, 0.3592], ["Ga", 0.2443, 0.4936, 0.359], ["Ga", 0.4996, 0.2498, 0.363], ["Ga", 0.7548, 0.0021, 0.3575], ["Ga", 0.501, 0.7547, 0.3578], ["Ga", 0.7502, 0.4977, 0.3605], ["Sb", 0.125, 0.125, 0.3139], ["Sb", 0.375, 0.375, 0.3139], ["Sb", 0.125, 0.625, 0.3139], ["Sb", 0.375, 0.875, 0.3139], ["Sb", 0.625, 0.125, 0.3139], ["Sb", 0.875, 0.375, 0.3139], ["Sb", 0.625, 0.625, 0.3139], ["Sb", 0.875, 0.875, 0.3139], ["Ga", 0.0, 0.0, 0.269], ["Ga", 0.25, 0.25, 0.269], ["Ga", 0.0, 0.5, 0.269], ["Ga", 0.25, 0.75, 0.269], ["Ga", 0.5, 0.0, 0.269], ["Ga", 0.75, 0.25, 0.269], ["Ga", 0.5, 0.5, 0.269], ["Ga", 0.75, 0.75, 0.269], ["Sb", 0.125, 0.375, 0.2242], ["Sb", 0.375, 0.125, 0.2242], ["Sb", 0.125, 0.875, 0.2242], ["Sb", 0.375, 0.625, 0.2242], ["Sb", 0.625, 0.375, 0.2242], ["Sb", 0.875, 0.125, 0.2242], ["Sb", 0.625, 0.875, 0.2242], ["Sb", 0.875, 0.625, 0.2242], ["Ga", 0.0, 0.25, 0.1794], ["Ga", 0.25, 0.0, 0.1794], ["Ga", 0.0, 0.75, 0.1794], ["Ga", 0.25, 0.5, 0.1794], ["Ga", 0.5, 0.25, 0.1794], ["Ga", 0.75, 0.0, 0.1794], ["Ga", 0.5, 0.75, 0.1794], ["Ga", 0.75, 0.5, 0.1794], ["Sb", 0.125, 0.125, 0.1345], ["Sb", 0.375, 0.375, 0.1345], ["Sb", 0.125, 0.625, 0.1345], ["Sb", 0.375, 0.875, 0.1345], ["Sb", 0.625, 0.125, 0.1345], ["Sb", 0.875, 0.375, 0.1345], ["Sb", 0.625, 0.625, 0.1345], ["Sb", 0.875, 0.875, 0.1345], ["Ga", 0.9946, 0.0062, 0.0899], ["Ga", 0.251, 0.2507, 0.0862], ["Ga", 0.0032, 0.4972, 0.09], ["Ga", 0.248, 0.7492, 0.0888], ["Ga", 0.4949, 0.008, 0.0869], ["Ga", 0.7465, 0.2532, 0.0889], ["Ga", 0.4966, 0.5002, 0.0881], ["Ga", 0.7451, 0.7551, 0.0893], ["Sb", 0.1162, 0.3775, 0.0391], ["Sb", 0.3852, 0.1422, 0.0382], ["Sb", 0.1108, 0.8722, 0.0461], ["Sb", 0.3691, 0.6217, 0.0417], ["Sb", 0.6195, 0.3732, 0.0422], ["Sb", 0.8832, 0.1432, 0.0444], ["Sb", 0.6303, 0.8842, 0.0415], ["Sb", 0.8672, 0.6181, 0.048], ["Ga", 0.9471, 0.3115, 0.9926], ["Ga", 0.2621, 0.9851, 0.0107], ["Ga", 0.0109, 0.7173, 0.0023], ["Ga", 0.221, 0.5216, 0.9953], ["Ga", 0.57, 0.2271, 0.985], ["Ga", 0.7711, 0.0331, 0.9934], ["Ga", 0.4691, 0.7764, 0.0016], ["Ga", 0.7436, 0.4966, 0.9974], ["Al", 0.7838, 0.2153, 0.6697], ["O", 0.6829, 0.5107, 0.7998], ["N", 0.7759, 0.3108, 0.7137], ["Y", 0.8052, 0.1499, 0.751], ["O", 0.2521, 0.6293, 0.8823], ["Al", 0.9811, 0.6717, 0.8266], ["Y", 0.7681, 0.7724, 0.9735], ["Al", 0.9028, 0.8896, 0.7938], ["Y", 0.3211, 0.0723, 0.769], ["O", 0.3193, 0.2803, 0.4941], ["Y", 0.842, 0.5394, 0.9185], ["O", 0.5915, 0.3099, 0.8502], ["O", 0.841, 0.852, 0.8385], ["N", 0.6449, 0.7258, 0.8156], ["Al", 0.0474, 0.1175, 0.7888], ["Y", 0.3716, 0.8723, 0.6983], ["Al", 0.0735, 0.401, 0.5658], ["O", 0.2192, 0.7132, 0.5886], ["N", 0.8263, 0.9423, 0.9532], ["O", 0.0379, 0.7438, 0.8713], ["O", 0.9372, 0.7149, 0.9495], ["O", 0.3401, 0.5403, 0.8144], ["O", 0.6887, 0.2928, 0.6375], ["O", 0.0387, 0.2073, 0.8296], ["Y", 0.5204, 0.5979, 0.7872], ["Y", 0.5867, 0.2614, 0.5229], ["Al", 0.1331, 0.6129, 0.6058], ["O", 0.6169, 0.6477, 0.464], ["O", 0.7812, 0.6963, 0.7016], ["Y", 0.2977, 0.0727, 0.5057], ["N", 0.6736, 0.1695, 0.5665], ["Al", 0.3285, 0.4894, 0.6155], ["Y", 0.6044, 0.6921, 0.6843], ["Y", 0.0447, 0.3301, 0.8922], ["Y", 0.7305, 0.5946, 0.5143], ["O", 0.0957, 0.9018, 0.5924], ["O", 0.0051, 0.9921, 0.8843], ["N", 0.9182, 0.2642, 0.6505], ["Al", 0.0635, 0.2324, 0.6398], ["N", 0.7496, 0.0764, 0.6832], ["Y", 0.2216, 0.1934, 0.8443], ["O", 0.4464, 0.7473, 0.7591], ["O", 0.5214, 0.2433, 0.6822], ["O", 0.0292, 0.3873, 0.7217], ["O", 0.0289, 0.6644, 0.6357], ["O", 0.9374, 0.3648, 0.5576], ["O", 0.1294, 0.354, 0.5218], ["O", 0.1396, 0.127, 0.4693], ["O", 0.1052, 0.5938, 0.8122], ["Y", 0.6767, 0.8152, 0.5751], ["O", 0.2055, 0.3724, 0.8521], ["Al", 0.9003, 0.8523, 0.517], ["N", 0.5326, 0.9051, 0.5065], ["Al", 0.7597, 0.6268, 0.8137], ["Al", 0.4021, 0.0013, 0.8525], ["Y", 0.4754, 0.7231, 0.5013], ["Y", 0.2995, 0.2712, 0.5676], ["Y", 0.1085, 0.6307, 0.92], ["O", 0.8234, 0.9105, 0.5586], ["O", 0.1935, 0.1354, 0.5499], ["Y", 0.7672, 0.2628, 0.9292], ["Y", 0.9041, 0.8468, 0.9012], ["O", 0.6577, 0.5411, 0.6445], ["Al", 0.9539, 0.6165, 0.5421], ["O", 0.5191, 0.8935, 0.5901], ["Y", 0.2053, 0.4331, 0.7872], ["N", 0.6561, 0.1272, 0.4783], ["O", 0.9285, 0.0315, 0.7962], ["N", 0.8562, 0.2521, 0.4938], ["Y", 0.5927, 0.8909, 0.779], ["O", 0.5777, 0.306, 0.9369], ["Y", 0.3389, 0.2443, 0.6815], ["O", 0.8587, 0.6024, 0.8526], ["O", 0.9074, 0.4994, 0.6713], ["Y", 0.623, 0.395, 0.6884], ["O", 0.213, 0.9923, 0.9586], ["Al", 0.4625, 0.9675, 0.5495], ["O", 0.4367, 0.5315, 0.4916], ["Al", 0.8498, 0.3895, 0.516], ["O", 0.0221, 0.8088, 0.7965], ["Y", 0.137, 0.8917, 0.8427], ["Y", 0.0304, 0.194, 0.5208], ["O", 0.9993, 0.7489, 0.5285], ["O", 0.3767, 0.4228, 0.6591], ["N", 0.4338, 0.9447, 0.8044], ["N", 0.707, 0.4221, 0.5379], ["O", 0.2778, 0.9544, 0.8746], ["O", 0.3767, 0.8948, 0.9953], ["Y", 0.952, 0.9962, 0.6048], ["Al", 0.8789, 0.7182, 0.7381], ["O", 0.2868, 0.8961, 0.643], ["O", 0.4797, 0.9955, 0.8974], ["O", 0.494, 0.5003, 0.8936], ["O", 0.7747, 0.2109, 0.8097], ["Y", 0.5809, 0.6549, 0.9164], ["Y", 0.3579, 0.9077, 0.9312], ["N", 0.247, 0.7706, 0.8129], ["N", 0.8407, 0.4022, 0.9693], ["O", 0.0123, 0.4962, 0.9077], ["Al", 0.2393, 0.6387, 0.8318], ["O", 0.467, 0.7596, 0.9459], ["N", 0.2289, 0.2608, 0.7616], ["Y", 0.8859, 0.125, 0.8527], ["O", 0.8763, 0.6546, 0.7839], ["Y", 0.7802, 0.8963, 0.6852], ["Y", 0.8357, 0.6323, 0.6384], ["Y", 0.3203, 0.4708, 0.8888], ["Y", 0.6098, 0.134, 0.8275], ["O", 0.3493, 0.1772, 0.6215], ["O", 0.2103, 0.5422, 0.6411], ["N", 0.3136, 0.9301, 0.5504], ["Y", 0.2347, 0.0293, 0.6035], ["O", 0.4426, 0.1175, 0.5443], ["N", 0.9082, 0.5268, 0.5003], ["N", 0.701, 0.6051, 0.9601], ["O", 0.7096, 0.7786, 0.6354], ["Y", 0.0728, 0.0777, 0.9356], ["O", 0.0837, 0.0944, 0.6283], ["Y", 0.2683, 0.4627, 0.5031], ["N", 0.7076, 0.7949, 0.9049], ["Y", 0.6569, 0.9932, 0.9154], ["Al", 0.3556, 0.832, 0.7871], ["O", 0.8779, 0.2977, 0.8761], ["N", 0.6688, 0.1225, 0.967], ["Y", 0.1718, 0.8168, 0.5403], ["O", 0.2145, 0.5482, 0.736], ["Y", 0.7526, 0.3745, 0.8335], ["O", 0.0626, 0.547, 0.568], ["Al", 0.108, 0.2631, 0.7278], ["O", 0.1572, 0.2492, 0.6796], ["O", 0.0073, 0.1684, 0.7435], ["O", 0.3897, 0.1375, 0.8334], ["N", 0.6341, 0.0754, 0.7655], ["O", 0.5921, 0.6677, 0.5499], ["Y", 0.1555, 0.7354, 0.7552], ["O", 0.8318, 0.6409, 0.5703], ["O", 0.1312, 0.6445, 0.9836], ["O", 0.1483, 0.5807, 0.471], ["O", 0.237, 0.4847, 0.9434], ["Y", 0.0736, 0.5475, 0.6907], ["O", 0.1648, 0.0445, 0.8035], ["O", 0.2938, 0.7385, 0.4965], ["Y", 0.1055, 0.8195, 0.6529], ["Y", 0.5439, 0.1995, 0.6121], ["O", 0.791, 0.7745, 0.494], ["O", 0.6464, 0.9555, 0.8417], ["O", 0.1598, 0.1916, 0.9026], ["Y", 0.7871, 0.0768, 0.5258], ["O", 0.9696, 0.2255, 0.9462], ["O", 0.8402, 0.8594, 0.7486], ["O", 0.4381, 0.7267, 0.6668], ["O", 0.1251, 0.3155, 0.6024], ["O", 0.2702, 0.896, 0.7493], ["O", 0.5255, 0.5503, 0.7217], ["O", 0.4903, 0.3379, 0.5767], ["O", 0.2261, 0.7359, 0.6946], ["O", 0.2798, 0.4505, 0.5687], ["Al", 0.7003, 0.8242, 0.8518], ["Al", 0.5788, 0.3854, 0.8944], ["Y", 0.5773, 0.5022, 0.5864], ["O", 0.0097, 0.6967, 0.7189], ["Y", 0.3488, 0.5846, 0.6951], ["Y", 0.3839, 0.7727, 0.6072], ["O", 0.5851, 0.8837, 0.7081], ["O", 0.715, 0.4354, 0.894], ["O", 0.3857, 0.0659, 0.7089], ["O", 0.938, 0.8874, 0.6561], ["Al", 0.9056, 0.3677, 0.6924], ["N", 0.9596, 0.9829, 0.4997], ["Y", 0.8112, 0.2782, 0.5895], ["O", 0.9135, 0.1384, 0.5672], ["O", 0.7317, 0.125, 0.8844], ["O", 0.4259, 0.589, 0.6033], ["Y", 0.5732, 0.0758, 0.7069]]}, "structure_after_r2scan": {"lattice_angstrom": [[12.272, 0.0, 0.0], [0.0, 12.272, 0.0], [0.0, 0.0, 34.211]], "sites_fractional": [["Ga", 0.026, 0.0098, 0.4527], ["Ga", 0.2364, 0.237, 0.4466], ["Ga", 0.0054, 0.528, 0.457], ["Ga", 0.2307, 0.6962, 0.45], ["Ga", 0.5805, 0.9962, 0.4686], ["Ga", 0.7638, 0.2124, 0.4518], ["Ga", 0.5222, 0.521, 0.4459], ["Ga", 0.7354, 0.7433, 0.4438], ["Sb", 0.1122, 0.379, 0.4083], ["Sb", 0.3827, 0.1135, 0.41], ["Sb", 0.1338, 0.8629, 0.4092], ["Sb", 0.3791, 0.6202, 0.3997], ["Sb", 0.6383, 0.3666, 0.4099], ["Sb", 0.8901, 0.114, 0.4014], ["Sb", 0.6263, 0.8856, 0.4033], ["Sb", 0.8797, 0.6272, 0.4036], ["Ga", 0.0015, 0.251, 0.3585], ["Ga", 0.2547, 0.9997, 0.3618], ["Ga", 0.0022, 0.7543, 0.3594], ["Ga", 0.2437, 0.4926, 0.3591], ["Ga", 0.4993, 0.2492, 0.363], ["Ga", 0.7555, 0.0018, 0.3575], ["Ga", 0.5016, 0.7553, 0.3582], ["Ga", 0.7504, 0.4975, 0.3606], ["Sb", 0.125, 0.125, 0.3139], ["Sb", 0.375, 0.375, 0.3139], ["Sb", 0.125, 0.625, 0.3139], ["Sb", 0.375, 0.875, 0.3139], ["Sb", 0.625, 0.125, 0.3139], ["Sb", 0.875, 0.375, 0.3139], ["Sb", 0.625, 0.625, 0.3139], ["Sb", 0.875, 0.875, 0.3139], ["Ga", 0.0, 0.0, 0.269], ["Ga", 0.25, 0.25, 0.269], ["Ga", 0.0, 0.5, 0.269], ["Ga", 0.25, 0.75, 0.269], ["Ga", 0.5, 0.0, 0.269], ["Ga", 0.75, 0.25, 0.269], ["Ga", 0.5, 0.5, 0.269], ["Ga", 0.75, 0.75, 0.269], ["Sb", 0.125, 0.375, 0.2242], ["Sb", 0.375, 0.125, 0.2242], ["Sb", 0.125, 0.875, 0.2242], ["Sb", 0.375, 0.625, 0.2242], ["Sb", 0.625, 0.375, 0.2242], ["Sb", 0.875, 0.125, 0.2242], ["Sb", 0.625, 0.875, 0.2242], ["Sb", 0.875, 0.625, 0.2242], ["Ga", 0.0, 0.25, 0.1794], ["Ga", 0.25, 0.0, 0.1794], ["Ga", 0.0, 0.75, 0.1794], ["Ga", 0.25, 0.5, 0.1794], ["Ga", 0.5, 0.25, 0.1794], ["Ga", 0.75, 0.0, 0.1794], ["Ga", 0.5, 0.75, 0.1794], ["Ga", 0.75, 0.5, 0.1794], ["Sb", 0.125, 0.125, 0.1345], ["Sb", 0.375, 0.375, 0.1345], ["Sb", 0.125, 0.625, 0.1345], ["Sb", 0.375, 0.875, 0.1345], ["Sb", 0.625, 0.125, 0.1345], ["Sb", 0.875, 0.375, 0.1345], ["Sb", 0.625, 0.625, 0.1345], ["Sb", 0.875, 0.875, 0.1345], ["Ga", 0.995, 0.0065, 0.0897], ["Ga", 0.25, 0.2525, 0.086], ["Ga", 0.0045, 0.4956, 0.0899], ["Ga", 0.2483, 0.7483, 0.089], ["Ga", 0.4951, 0.0081, 0.0872], ["Ga", 0.7469, 0.2528, 0.0887], ["Ga", 0.4973, 0.4988, 0.0881], ["Ga", 0.7461, 0.7542, 0.0897], ["Sb", 0.1141, 0.3752, 0.0382], ["Sb", 0.3854, 0.1416, 0.0378], ["Sb", 0.1114, 0.8713, 0.0464], ["Sb", 0.3702, 0.6215, 0.0421], ["Sb", 0.6189, 0.3717, 0.0421], ["Sb", 0.8803, 0.1395, 0.0436], ["Sb", 0.6303, 0.8832, 0.0423], ["Sb", 0.8665, 0.6159, 0.0482], ["Ga", 0.9456, 0.3034, 0.9919], ["Ga", 0.2638, 0.9822, 0.011], ["Ga", 0.0104, 0.7168, 0.0032], ["Ga", 0.2203, 0.5235, 0.9966], ["Ga", 0.5638, 0.222, 0.9859], ["Ga", 0.7639, 0.0257, 0.9943], ["Ga", 0.4703, 0.7761, 0.0023], ["Ga", 0.7449, 0.4932, 0.9975], ["Al", 0.7845, 0.2132, 0.6705], ["O", 0.6782, 0.5079, 0.8004], ["N", 0.7763, 0.3087, 0.7142], ["Y", 0.8032, 0.1483, 0.7517], ["O", 0.2479, 0.6284, 0.8827], ["Al", 0.9779, 0.6709, 0.8266], ["Y", 0.7675, 0.7672, 0.9737], ["Al", 0.9, 0.8884, 0.7941], ["Y", 0.3175, 0.0689, 0.7693], ["O", 0.3185, 0.2778, 0.4937], ["Y", 0.8403, 0.5325, 0.918], ["O", 0.5867, 0.3051, 0.8517], ["O", 0.8388, 0.8498, 0.8386], ["N", 0.6427, 0.7239, 0.8153], ["Al", 0.0434, 0.117, 0.79], ["Y", 0.3703, 0.8713, 0.6983], ["Al", 0.0744, 0.3972, 0.5665], ["O", 0.2184, 0.7125, 0.5886], ["N", 0.8182, 0.9369, 0.9534], ["O", 0.0343, 0.7414, 0.8715], ["O", 0.9376, 0.7143, 0.9503], ["O", 0.3374, 0.541, 0.8142], ["O", 0.6898, 0.2905, 0.6379], ["O", 0.0334, 0.2055, 0.8312], ["Y", 0.516, 0.597, 0.787], ["Y", 0.5898, 0.258, 0.5231], ["Al", 0.1332, 0.6113, 0.6056], ["O", 0.6181, 0.6433, 0.4639], ["O", 0.78, 0.6963, 0.7012], ["Y", 0.2972, 0.0707, 0.5048], ["N", 0.6758, 0.1649, 0.5672], ["Al", 0.3283, 0.4862, 0.6155], ["Y", 0.6042, 0.6885, 0.6833], ["Y", 0.0414, 0.3269, 0.8915], ["Y", 0.7312, 0.5901, 0.5144], ["O", 0.0969, 0.899, 0.5915], ["O", 0.0033, 0.9904, 0.8852], ["N", 0.9188, 0.2618, 0.6511], ["Al", 0.0641, 0.228, 0.6406], ["N", 0.748, 0.075, 0.6844], ["Y", 0.2203, 0.199, 0.842], ["O", 0.4441, 0.7471, 0.7596], ["O", 0.5216, 0.2414, 0.6825], ["O", 0.0297, 0.3864, 0.7217], ["O", 0.0293, 0.6625, 0.6357], ["O", 0.9387, 0.3607, 0.5577], ["O", 0.1312, 0.3508, 0.5226], ["O", 0.1385, 0.1245, 0.4695], ["O", 0.1021, 0.593, 0.8121], ["Y", 0.6738, 0.8148, 0.5738], ["O", 0.2003, 0.3763, 0.8518], ["Al", 0.9, 0.8479, 0.5169], ["N", 0.5391, 0.899, 0.5079], ["Al", 0.7567, 0.6234, 0.8135], ["Al", 0.3961, 0.9996, 0.8535], ["Y", 0.4774, 0.7183, 0.5005], ["Y", 0.3023, 0.2683, 0.5667], ["Y", 0.1053, 0.6283, 0.9209], ["O", 0.8241, 0.9069, 0.5585], ["O", 0.1944, 0.1329, 0.5497], ["Y", 0.7595, 0.2584, 0.9302], ["Y", 0.9009, 0.8452, 0.9018], ["O", 0.6573, 0.539, 0.6445], ["Al", 0.9544, 0.612, 0.542], ["O", 0.5161, 0.8923, 0.5902], ["Y", 0.2005, 0.4361, 0.7873], ["N", 0.6568, 0.1238, 0.4787], ["O", 0.9249, 0.0302, 0.7971], ["N", 0.8557, 0.2481, 0.4947], ["Y", 0.5892, 0.8894, 0.7796], ["O", 0.5729, 0.3032, 0.9382], ["Y", 0.3395, 0.2401, 0.6794], ["O", 0.856, 0.5986, 0.8524], ["O", 0.9063, 0.4983, 0.6715], ["Y", 0.6242, 0.3926, 0.6885], ["O", 0.2145, 0.9883, 0.959], ["Al", 0.4621, 0.9637, 0.5487], ["O", 0.4389, 0.5251, 0.4916], ["Al", 0.8498, 0.3858, 0.5164], ["O", 0.0191, 0.8073, 0.7966], ["Y", 0.1329, 0.8907, 0.8429], ["Y", 0.0313, 0.1921, 0.5211], ["O", 0.999, 0.7447, 0.5287], ["O", 0.3745, 0.4175, 0.6586], ["N", 0.4297, 0.944, 0.8052], ["N", 0.7075, 0.4179, 0.5386], ["O", 0.273, 0.9506, 0.8756], ["O", 0.3799, 0.895, 0.9953], ["Y", 0.9528, 0.9918, 0.6038], ["Al", 0.8768, 0.7171, 0.7381], ["O", 0.2867, 0.894, 0.6424], ["O", 0.4755, 0.9901, 0.8977], ["O", 0.4893, 0.4971, 0.8947], ["O", 0.7706, 0.2079, 0.8107], ["Y", 0.5814, 0.6503, 0.9163], ["Y", 0.3557, 0.8994, 0.9312], ["N", 0.2446, 0.77, 0.8131], ["N", 0.8395, 0.3958, 0.9694], ["O", 0.0109, 0.4926, 0.9083], ["Al", 0.2361, 0.6381, 0.8321], ["O", 0.47, 0.7558, 0.947], ["N", 0.2202, 0.2587, 0.7659], ["Y", 0.8807, 0.123, 0.8538], ["O", 0.873, 0.6529, 0.7838], ["Y", 0.7785, 0.8947, 0.6849], ["Y", 0.8365, 0.6332, 0.6381], ["Y", 0.3155, 0.4701, 0.89], ["Y", 0.6046, 0.1302, 0.8286], ["O", 0.3511, 0.1722, 0.6206], ["O", 0.2111, 0.5417, 0.641], ["N", 0.3133, 0.9269, 0.5488], ["Y", 0.234, 0.0264, 0.6023], ["O", 0.4435, 0.1133, 0.5428], ["N", 0.9086, 0.5222, 0.5004], ["N", 0.7007, 0.6006, 0.96], ["O", 0.7077, 0.7773, 0.6346], ["Y", 0.0819, 0.0784, 0.9339], ["O", 0.0841, 0.09, 0.6287], ["Y", 0.2685, 0.4612, 0.503], ["N", 0.7063, 0.7908, 0.9048], ["Y", 0.6526, 0.9876, 0.916], ["Al", 0.3531, 0.8308, 0.7874], ["O", 0.8717, 0.296, 0.8772], ["N", 0.6642, 0.1189, 0.9681], ["Y", 0.1713, 0.813, 0.5393], ["O", 0.2141, 0.5484, 0.7355], ["Y", 0.7462, 0.3711, 0.8342], ["O", 0.0634, 0.5433, 0.5683], ["Al", 0.1061, 0.2613, 0.7291], ["O", 0.1571, 0.2422, 0.6813], ["O", 0.0035, 0.1688, 0.745], ["O", 0.3867, 0.1358, 0.8344], ["N", 0.6307, 0.0744, 0.7665], ["O", 0.5918, 0.6639, 0.55], ["Y", 0.1539, 0.7342, 0.755], ["O", 0.8333, 0.6355, 0.5707], ["O", 0.1313, 0.646, 0.9846], ["O", 0.1483, 0.5779, 0.4709], ["O", 0.2353, 0.4867, 0.9446], ["Y", 0.0722, 0.5472, 0.6905], ["O", 0.1609, 0.0431, 0.8041], ["O", 0.2962, 0.7296, 0.4977], ["Y", 0.1057, 0.8187, 0.6521], ["Y", 0.5474, 0.1957, 0.6123], ["O", 0.79, 0.7706, 0.4946], ["O", 0.6443, 0.9521, 0.8423], ["O", 0.1644, 0.1956, 0.9013], ["Y", 0.7886, 0.0736, 0.5256], ["O", 0.9732, 0.2203, 0.9457], ["O", 0.8389, 0.8584, 0.7486], ["O", 0.4375, 0.7265, 0.6669], ["O", 0.1258, 0.3123, 0.6034], ["O", 0.2687, 0.8949, 0.7494], ["O", 0.5231, 0.549, 0.7213], ["O", 0.4928, 0.3331, 0.5769], ["O", 0.2246, 0.7354, 0.6944], ["O", 0.2823, 0.4471, 0.5686], ["Al", 0.6987, 0.8206, 0.8518], ["Al", 0.5731, 0.382, 0.8955], ["Y", 0.5773, 0.4985, 0.5862], ["O", 0.0077, 0.6945, 0.7193], ["Y", 0.3481, 0.5832, 0.6942], ["Y", 0.3835, 0.7704, 0.6071], ["O", 0.5843, 0.8833, 0.7086], ["O", 0.7087, 0.432, 0.8948], ["O", 0.3843, 0.0649, 0.7094], ["O", 0.9367, 0.884, 0.6555], ["Al", 0.9055, 0.3664, 0.6927], ["N", 0.96, 0.9788, 0.5001], ["Y", 0.8137, 0.274, 0.5901], ["O", 0.9151, 0.1349, 0.5676], ["O", 0.7268, 0.1211, 0.8855], ["O", 0.4262, 0.5862, 0.6048], ["Y", 0.5722, 0.0739, 0.7078]]}, "definitions": "The barrier for holes is the channel's valence edge less the insulator's, and that for electrons is the insulator's conduction edge less the channel's. By our own rule, the glass's valence edge passes over one filled level for every 20 anions, which in oxides usually puts it 0.2 to 0.7 eV under the highest, and with nitrogen can put it further. Its conduction edge passes over up to as many empty levels that are spread over fewer than ten atoms.", "run_times": ["r²SCAN and HSE06 on the channel's crystal in our DFT code (8 atoms): 64 s on 16 vCPUs (AMD EPYC).", "melt, quench and vibrations of the glass with PET-MAD, 6 runs (104 atoms): 1,314 to 2,002 s each on 4 vCPUs (AMD EPYC, Intel Xeon).", "r²SCAN relaxation of the glass in our DFT code, 6 runs (104 atoms): 103 to 409 s each on 16 vCPUs (AMD EPYC, Intel Xeon).", "levels of the glass in our DFT code, once with HSE06 and twice with dielectric-dependent PBE0, 6 runs (104 atoms): 169 to 601 s each on 16 vCPUs (AMD EPYC, Intel Xeon).", "melt and quench of the insulator on the channel with PET-MAD, 10 runs (262 atoms): 1,198 to 1,635 s each on 16 vCPUs (AMD EPYC).", "r²SCAN relaxation of the stack in our DFT code, 10 runs (262 atoms): 307 to 799 s each on 16 vCPUs (AMD EPYC, Intel Xeon)."]}